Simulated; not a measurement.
{"formula": "TiMo2AlC2", "space_group": "P6_3/mmc", "property": "plasma frequency and Fermi velocity", "method": {"name": "r²SCAN", "program": "The DFT code and BoltzTraP2 26.3.1", "known_error": "In our tests on 28 metals, its plasma frequencies missed the measured ones by 13% in the median and were mostly too high, most of all in the magnets Fe and FeSn, at 1.7 and 2.6 times the measured."}, "notes": ["BoltzTraP2 interpolated the bands from 2046 irreducible k-points. The sums over the Fermi surface are at 300 K, without spin–orbit coupling. The plasma frequency is Drude's, unscreened. All electrons are taken to have one mean free path λ, which isn't calculated. Correlations that make electrons heavier are left out."], "caution": "Some of these results are doubtful; see the notes after them.", "values": {"plasma_frequency_eV": 3.32, "rms_fermi_velocity_1e5_m_per_s": 3.21, "resistivity_times_mean_free_path_1e-16_ohm_m2": 15.5, "lowest_plasma_frequency_eV": 2.42, "highest_plasma_frequency_eV": 3.69, "resistivity_times_mean_free_path_along_best_axis_1e-16_ohm_m2": 12.2, "resistivity_times_mean_free_path_along_worst_axis_1e-16_ohm_m2": 32.5}, "structure": {"cell": {"a": 2.988, "c": 18.741}, "sites": [["Ti", "2a", 0, 0, 0], ["Mo", "4f", "1/3", "2/3", 0.1336], ["Al", "2b", 0, 0, 0.25], ["C", "4f", "1/3", "2/3", 0.5684]], "relaxed_in": "r²SCAN", "starting_structure": "a calculated one from the Open Quantum Materials Database"}, "ground_state": {"method": "r²SCAN", "program": "dft", "energy_above_hull_meV_per_atom": 5, "magnetic_order": "none"}, "notes_on_the_results": {"notes": ["The plasma frequency is 3.69 eV in the ab plane and 2.42 along c, with a root mean square of 3.32.", "The resistivity times λ is 12.2 × 10⁻¹⁶ Ω m² in the ab plane and 32.5 along c, with a harmonic mean of 15.5.", "These figures aren't quite converged: between the two densest k-meshes that were used, the lowest, the middle and the highest plasma frequency differ by 0.25, 0.02 and 0.02 eV, and their root mean square by 2%."]}, "run_times": {"this_property": ["r²SCAN single point with band energies (12 atoms, 507 k-points, bands at 60 k-points): 9 s on 4 vCPUs (AMD EPYC).", "r²SCAN single point with band energies, 9 runs (12 atoms, 507 k-points): from 6 s (bands at 320 k-points) to 18 s (bands at 1,023 k-points) on 16 vCPUs, summing to 95 s.", "BoltzTraP2, band interpolation and Boltzmann transport, 5 runs (12 atoms, 8 bands): from 4 s (60 irreducible k-points) to 35 s (2,046 irreducible k-points) on 4 vCPUs (Intel Xeon), summing to 56 s.", "Together these used 30 vCPU-minutes."]}}